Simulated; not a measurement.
{"formula": "RhIn3", "space_group": "Cmcm", "property": "Bader charges", "method": {"name": "r²SCAN, with Bader's analysis of the density", "program": "our DFT code", "known_error": "In our tests on over 100 crystals, our DFT code's and VASP's mean charges of an element differed by 0.01 e in the median, and by about 0.3 e at most, in perchlorates, where our DFT code's match a calculation with all the electrons."}, "notes": ["Sites are numbered by element in the order of the structure's list, and are given only where an element's atoms differ by 0.05 e or more.", "A Bader charge is not an oxidation state: in a salt it's usually smaller, and in an alloy it also counts how the atoms share the space.", "Our own script averages the atoms' charges, and gives any maximum of the density on a bond between two like atoms of a non-metal or metalloid to those atoms.", "Electrons between the atoms, as in an electride, count as an atom's unless the density has a maximum there."], "values": {"mean_charges_e": {"Rh": -0.95, "In": 0.32}, "charges_of_unlike_sites_e": {"In1": 0.4, "In2": 0.28}, "mean_basin_volumes_Å3": {"Rh": 20.6, "In": 20.7}}, "structure": {"cell": {"a": 3.863, "b": 9.721, "c": 8.812}, "sites": [["Rh", "4c", 0, 0.2327, 0.25], ["In", "4c", 0, 0.9447, 0.25], ["In", "8f", 0, 0.3569, 0.5504]], "relaxed_in": "r²SCAN", "starting_structure": "a calculated one from the Alexandria database"}, "ground_state": {"method": "r²SCAN", "program": "our DFT code", "energy_above_hull_meV_per_atom": 40, "magnetic_order": "none"}, "notes_on_the_results": {"notes": ["The remaining notes are on the crystal's structure and ground state.", "The crystal lies 40 meV per atom above another structure of this formula, one from the Materials Project in space group P4_2/mnm."]}, "run_times": {"this_property": ["Our DFT code, r²SCAN single point with Bader charges (8 atoms, 600 k-points): 22 s on 4 vCPUs (AMD EPYC)."]}}